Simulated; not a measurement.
{"material": "amorphous In₅₉Ga₃₀Ge₁₁ oxide", "nominal_atomic_percent": {"Ga": 11.74, "Ge": 4.31, "In": 23.09, "O": 60.86}, "how_its_cells_were_made": "The learned potential PET-MAD-S 1.6 cooled 6 melts of about 100 atoms (starting temperature 3200 to 3700 K) at 73 to 210 K/ps, with its pressure corrected to DFT's, to 45% of their starting temperature, and then to 300 K in a few ps. VASP, in r²SCAN+rVV10 without spin, then relaxed each glass's atoms and volume at 0 K. Springs kept the hot anions from pairing. So fast a quench leaves more disorder than a real glass has, and the composition may really crystallise or unmix.", "cell": "Number 2 of 6. One cell's values scatter about the glass's.", "atoms_in_the_cell": {"Ga": 11, "Ge": 5, "In": 23, "O": 61}, "structure": {"method": "A learned potential's quench, last relaxed in r²SCAN+rVV10 by our DFT code.", "cubic_cell_side_angstrom": 10.883, "positions_angstrom": {"Ga": [[2.68, 1.26, 7.15], [10.85, 6.55, 6.37], [6.86, 7.09, 8.99], [2.12, 2.55, 9.96], [6.37, 1.28, 9.95], [3.05, 4.28, 7.17], [0.17, 3.06, 1.17], [8.29, 4.72, 7.16], [5.33, 1.52, 6.47], [4.26, 2.79, 1.44], [8.41, 8.6, 6.26]], "Ge": [[6.35, 9.95, 4.42], [8.93, 10.8, 2.65], [2.45, 6.26, 5.15], [9.62, 6.25, 1.4], [1.63, 10.04, 8.78]], "In": [[5.28, 4.31, 9.63], [4.96, 6.65, 1.72], [10.63, 8.22, 3.62], [9.65, 8.12, 9.32], [7.04, 9.54, 0.57], [7.93, 6.07, 4.11], [5.43, 6.76, 6.07], [9.99, 0.61, 10.65], [10.87, 0.15, 5.61], [10.64, 2.91, 7.28], [8.26, 0.8, 7.81], [1.89, 8.28, 0.64], [10.7, 3.83, 4.16], [7.84, 2.29, 4.9], [8.53, 4.36, 10.11], [1.88, 5.38, 1.89], [2.99, 9.58, 5.29], [3.81, 7.16, 9.22], [4.99, 4.15, 3.91], [0.75, 5.44, 9.33], [1.53, 0.78, 2.48], [7.83, 3.21, 1.86], [4.34, 10.37, 1.83]], "O": [[1.78, 5.6, 6.69], [1.02, 1.61, 0.22], [8.21, 2.86, 6.99], [6.79, 0.37, 5.55], [3.91, 2.66, 7.25], [9.78, 4.49, 8.49], [6.76, 8.48, 5.36], [3.94, 5.1, 5.49], [5.31, 6.23, 10.53], [10.09, 4.82, 6.0], [8.49, 4.05, 3.76], [9.61, 9.97, 4.09], [8.26, 7.62, 7.8], [1.32, 4.16, 0.14], [3.79, 4.5, 2.11], [9.42, 7.36, 5.31], [7.77, 7.98, 10.3], [2.34, 10.06, 1.41], [1.62, 5.2, 4.0], [1.63, 3.62, 8.44], [8.02, 1.43, 2.96], [1.08, 7.54, 5.12], [1.04, 2.83, 2.8], [4.67, 9.88, 3.92], [0.27, 7.45, 1.73], [4.1, 5.28, 8.27], [9.37, 2.77, 0.42], [9.92, 2.01, 5.15], [5.68, 0.34, 0.44], [0.16, 7.12, 8.11], [7.22, 9.89, 2.91], [0.18, 9.68, 9.79], [7.16, 5.22, 8.71], [10.39, 0.78, 2.03], [7.15, 5.58, 5.98], [6.18, 1.2, 8.11], [3.92, 2.85, 10.49], [3.57, 1.39, 2.36], [10.57, 4.89, 2.1], [5.83, 2.8, 5.23], [3.96, 0.23, 6.34], [9.26, 10.13, 6.8], [2.3, 0.83, 8.92], [2.98, 7.15, 2.11], [9.96, 6.31, 10.53], [8.85, 7.22, 2.68], [3.63, 7.62, 5.45], [6.77, 3.05, 10.39], [2.84, 9.02, 9.52], [9.0, 9.92, 1.08], [5.27, 8.62, 1.14], [5.42, 7.68, 7.99], [8.07, 5.22, 1.08], [7.96, 0.23, 9.85], [5.88, 6.08, 3.55], [1.42, 10.34, 4.2], [5.86, 3.08, 2.3], [10.14, 1.35, 8.58], [2.18, 6.56, 10.36], [1.49, 9.97, 7.02], [1.26, 1.86, 6.21]]}}, "density": {"method": "The volume that VASP's r²SCAN+rVV10 gave after the learned potential's quench.", "known_error": "It was 4% from the measured density (root mean square) in 45 oxide glasses and dense films.", "g_per_cm3": 6.11}, "thermal_conductivity": {"method": "Calculated by the harmonic theory of Allen and Feldman, in r²SCAN+rVV10 without spin, by our plane-wave PAW DFT code. That relaxed the cell's atoms again at its volume, to 0.003 eV/Å, and found its force constants by perturbation theory, at 500 eV and Γ. They were interpolated to 4×4×4 wavevectors, with the long-ranged forces of the Born charges. A mode's diffusivity sums its couplings to the others by the heat flux, and we gave that sum's delta function a Gaussian's standard deviation of 1 meV, which is four spacings of the lower half of the modes. The modes have Bose–Einstein statistics, and the structure is frozen at every temperature. Anharmonicity, the long free paths of sound waves, any electrons' heat and a film's interfaces are left out.", "known_error": "It usually reads low, and it failed its check on films. For about 55 bulk oxide glasses at room temperature, it gave a median 0.8 of the measured value, and 0.65 to 1.1 for eight in ten. About a quarter of those were measured as diffusivities, which we multiplied by our own heat capacities. For 19 oxide and nitride films the median was 0.8 too, but that range was 0.5 to 1.6, and it predicted the changes between one laboratory's films no better than assuming none. In–Zn and In–Ga–Zn oxides read 0.45 to 0.75, and no oxide of Hf or Zr could be checked. Other temperatures are nearly unchecked, and the cold values can be much lower still, as Si₃N₄'s was at 100 K.", "at_300_k_w_per_m_k": 0.75, "along_x_y_and_z_at_300_k_w_per_m_k": [0.823, 0.696, 0.732], "by_temperature_w_per_m_k": {"100 K": 0.426, "150 K": 0.557, "200 K": 0.645, "250 K": 0.707, "300 K": 0.75, "400 K": 0.803, "500 K": 0.832, "600 K": 0.85}}, "dielectric_response": {"method": "Perturbation theory in r²SCAN+rVV10 by our DFT code, on a shifted 2×2×2 mesh, with the ions' part from the harmonic modes at Γ. One soft mode can dominate that part in a cell.", "known_error": "These weren't themselves checked against measurements. In 356 oxide cells both constants were a median 2% above those of a method in VASP, whose static constant erred by about 25% against measured oxides. That one was 1.6 to 1.8 times too high for five of nine films with much La or Zr, and only 0.4 to 0.6 of the four highest measured constants, those of Nb₂O₅, SrTa₂O₆, LaLuO₃ and a bismuth borate.", "electronic_dielectric_constant": 4.02, "static_dielectric_constant": 14.0, "mean_born_charges_e": {"Ga": 2.98, "Ge": 3.55, "In": 3.25, "O": -2.06}}, "notes_on_the_results": {"remarks": ["1 of the 6 melts showed Bragg peaks at first, and ended amorphous only when cooled again, faster."]}, "run_times": ["r²SCAN+rVV10 relaxation, perturbation theory with a field and Allen–Feldman sums in our DFT code (100 atoms): 693 s on 16 vCPUs (AMD EPYC)."]}